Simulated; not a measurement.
{"formula": "NaAsS2", "space_group": "P2_1/c", "property": "relaxed structure and ground state", "method": {"name": "RPBE", "program": "dft", "in_general": "The crystal is relaxed with density functional theory in a plane-wave PAW code, using RPBE, a GGA functional, with spin. DFT starts from a learned potential's guess (PET-MAD or PET-OMat) where that lies near the starting structure, and from the starting structure too where the guess goes far. A few collinear magnetic orders are tried wherever a moment survives, and the relaxation keeps the starting symmetry unless such an order lowers it. All this is at 0 K, for perfectly ordered crystals, without zero-point energy, spin–orbit coupling, a Hubbard U or long-range dispersion forces."}, "values": {"volume_Å3_per_atom": 27.46, "density_g_per_cm3": 2.45, "formation_energy_eV_per_atom": -0.577, "band_gap_eV": 1.43, "least_direct_gap_eV": 1.43, "magnetic_order": "none"}, "structure": {"cell": {"a": 6.246, "b": 12.157, "c": 5.792, "beta": 87.26}, "sites": [["Na", "4e", -0.0201, 0.1267, 0.2544], ["As", "4e", 0.409, 0.1481, 0.7122], ["S", "4e", 0.0581, 0.1275, 0.75], ["S", "4e", 0.5239, 0.6664, 0.1913]], "relaxed_in": "RPBE", "starting_structure": "a measured one from the Crystallography Open Database", "before_relaxation": {"space_group": "P2_1/c", "cell": {"a": 5.859, "b": 11.291, "c": 5.569, "beta": 92.95}, "sites": [["Na", "4e", 0.0095, 0.1246, 0.2687], ["As", "4e", 0.4606, 0.1416, 0.7779], ["S", "4e", 0.0922, 0.1242, 0.7753], ["S", "4e", 0.4768, 0.6607, 0.1303]]}}, "measured": ["Measured at an unlisted temperature: a = 5.859 Å, b = 11.291 Å, c = 5.569 Å and β = 92.95° (Palazzi and Jaulmes, Acta Crystallographica B 33, 908, 1977; COD 2107325). The relaxed volume is 19.4% larger. In the measured cell, the relaxed fractional coordinates put the farthest atom 0.47 Å from its measured place."], "notes_on_the_results": {"notes": ["Relaxed NaAsS₂: space group P2_1/c, 16 atoms in the primitive cell, 27.46 Å³ per atom, 2.45 g/cm³", "Neighbours: Na has 6 S at 2.94 to 3.18 Å [NaS₆ octahedron, angles 72 to 103°]. As has 3 S (1 at 2.21 and 2 at 2.37 Å) [AsS₃ trigonal pyramid]. S1 has 1 As at 2.21 Å and 4 Na (2 at 2.94, 1 at 3.03 and 1 at 3.10 Å). S2 has 2 As at 2.37 Å (107° apart) and 2 Na at 3.17 and 3.18 Å.", "DFT ends in this structure both from the starting structure and from a learned potential's guess.", "Formation energy: −0.577 eV per atom, from bcc Na (space group Im-3m), grey As (space group R-3m) and orthorhombic S₈ (space group Fddd).", "Magnetism: no moments survive from a start with parallel spins.", "Band gap (RPBE): 1.43 eV, direct, at the zone-boundary point k = (0.5, 0, 0). Here k is in the reciprocal axes of the conventional cell."]}, "run_times": {"this_calculation": ["RPBE single point, 2 runs (16 atoms, 24 k-points, spin-polarised): 16 to 26 s each on 4 vCPUs (Intel Xeon).", "RPBE relaxation, 4 runs (16 atoms): from 18 s (16 k-points, 5 steps) to 33 s (24 k-points, 9 steps) on 4 vCPUs (Intel Xeon), summing to 95 s.", "RPBE relaxation (16 atoms, 108 k-points, 2 steps): 7 s on 16 vCPUs (AMD EPYC).", "RPBE single point with band energies (16 atoms, 24 k-points, bands at 68 k-points): 6 s on 16 vCPUs (AMD EPYC).", "RPBE single point with band energies (16 atoms, 24 k-points, bands at 18 k-points): 19 s on 4 vCPUs (Intel Xeon).", "Together these used 14 vCPU-minutes."]}}